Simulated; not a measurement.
{"formula": "SrCo4O8", "space_group": "C2/m", "property": "a calculation that gave no result", "of": {"calculation": "spin-polarised G₀W₀", "settings": {"start": "r²SCAN"}}, "method": {"name": "spin-polarised G₀W₀, for the crystal as relaxed in r²SCAN+U (U = 2.3 eV on Co)", "program": "VASP 6.6.1"}, "notes": ["The remaining notes are on the crystal's structure and ground state.", "In our tests on oxides, the gap in r²SCAN with a U missed measured ones by 0.5 eV on average, and was about as often too wide as too narrow.", "r²SCAN+U can choose the wrong magnetic order, or give one to a crystal that really has none.", "With a U, an order of the d orbitals can distort a crystal far more than it really does."], "structure": {"cell": {"a": 9.692, "b": 5.626, "c": 6.654, "beta": 117.9}, "sites": [["Sr", "2a", 0, 0, 0], ["Co", "2c", 0, 0, 0.5], ["Co", "2d", 0, 0.5, 0.5], ["Co", "4f", 0.25, 0.25, 0.5], ["O", "4i", 0.2214, 0, 0.662], ["O", "4i", 0.2776, 0, 0.3325], ["O", "8j", 0.0327, 0.25, 0.3344]], "relaxed_in": "r²SCAN+U (U = 2.3 eV on Co)", "starting_structure": "a calculated one, made by putting other elements into a structure from the Materials Project or the Crystallography Open Database and relaxing it with the learned potential PET-OMat"}, "ground_state": {"method": "r²SCAN+U", "program": "our DFT code", "energy_above_hull_meV_per_atom": 29, "magnetic_order": "antiferromagnetic"}, "notes_on_the_results": {"notes": ["In VASP the d electrons didn't stay in the orbitals that they fill in the ground state.", "The remaining notes are on the crystal's structure and ground state.", "The crystal's relaxation began in space group R-3m with 13 atoms in the primitive cell, and didn't keep that symmetry."]}, "run_times": {"this_calculation": ["VASP, G₀W₀@r²SCAN quasiparticle energies with ground states in r²SCAN+U and r²SCAN (13 atoms, 4 k-points, 432 bands, 100 eV screening cutoff, spin-polarised): 5.2 min on 16 vCPUs (Intel Xeon)."]}}